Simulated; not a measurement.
{"title": "Later ligand exchange, on hydroxylated monoclinic HfO₂(-111), with 2.3 terminal OH and 2.3 bridging OH per nm²: first SiH(NMe₂)₃ binds at O–H and loses NMe₂ as HNMe₂; and in this step the grafted group loses NMe₂ as HNMe₂ to another O–H", "sort": "later ligand exchange", "process": "Steps of this sort occur in a precursor's half-cycle of atomic layer deposition. These molecules and this surface are one of many combinations that were calculated for comparison, and need not be a working process.", "equation": "O–H* + O–SiH(NMe₂)₂* → (O)₂SiH(NMe₂)* + HNMe₂", "notation": "A star marks what is bound to the surface. The atoms before a grafted atom count the surface's hydrogens that its ligands have taken, and it may be bonded to more. NMe₂ is dimethylamido.", "surface": "hydroxylated monoclinic HfO₂(-111), with 2.3 terminal OH and 2.3 bridging OH per nm², carrying the product of O–H* + SiH(NMe₂)₃ → O–SiH(NMe₂)₂* + HNMe₂. Its Si atom is bonded to one O of the face's own", "molecules": ["SiH(NMe₂)₃, tris(dimethylamino)silane (3DMAS)", "HNMe₂, dimethylamine"], "series": [{"series": "on several surfaces: first SiH(NMe₂)₃ binds at X–H and loses NMe₂ as HNMe₂; and in this step the grafted group loses NMe₂ as HNMe₂ to another X–H", "what_changes": "the surface", "here": "hydroxylated monoclinic HfO₂(-111), with 2.3 terminal OH and 2.3 bridging OH per nm²"}, {"series": "on hydroxylated monoclinic HfO₂(-111), with 2.3 terminal OH and 2.3 bridging OH per nm²: SiH(NMe₂)₃ loses one NMe₂ after another, the first as it arrives from the gas", "what_changes": "the number of ligands already lost", "here": 1}], "method": {"slab": "The slab was cut from the bulk crystal, with 3 trilayers, of which the lowest is held. Water was split on it, at places that were sought with the learned potential PET-MAD and ranked in r²SCAN+rVV10. Its back has the same ending, which is held too. The cell has r²SCAN+rVV10's own lattice constants. A terminal OH can lean over to bridge two Hf at almost no change of energy, so an adsorbate can move it. On the like face of ZrO₂ every OH is bridging. For this record DFT relaxed all but the 45 held atoms of the slab's 145 (Hf₃₆SiC₄H₂₄N₂O₇₈), in a periodic cell of 11.87 by 12.09 Å at 114° (1.31 nm²) that is 27.5 Å high. Any DFT that went into making the slab beforehand, as for its lattice constants, was done in our DFT code, another plane-wave PAW code.", "dft": "Plane-wave PAW DFT in VASP 6.6.1, with a cutoff of 500 eV, the Γ point alone, Gaussian smearing of 0.01 eV and a dipole correction. Each gas is one molecule in a box, at the same cutoff. The PAW datasets are VASP's C_GW_new, H_GW, Hf_sv_GW, N_GW_new, O_GW_new and Si, whose projectors are applied in real space on slabs. Structures were converged on r²SCAN+rVV10's own forces, to 0.03 eV/Å unless a doubt says otherwise, by our optimiser, in which a learned potential only chooses the next point. Each energy is then a single point from a fresh start, with its total moment held at a whole number. Where a closed shell on a slab had orbitals that polarise easily, or a narrow gap, a start with opposed moments was tried too, and a triplet if that won, if the gap was narrow or, in r²SCAN+rVV10, if one atom had filled and empty levels close together. A molecule with a small gap was tried at other total moments. Other methods began from r²SCAN+rVV10's moments, and on a slab kept an open shell's total. The lowest state is given, and that search can miss a lower one. The values in HSE06-D3(BJ), rev-vdW-DF2 and RPBE are such single points on r²SCAN+rVV10's structures, and not those methods' own minima or saddles. RPBE has no dispersion term, so can put a state that dispersion binds, as it does a large adsorbed molecule, far too high. Short launches in RPBE start each run, seed its spins, and print the charges of r²SCAN+rVV10's orbitals, which they then hold still. Their energies and forces, of which VASP can warn, aren't used.", "search": "Paths were searched with the potential PET-MAD (PET-MAD-S 1.6, learned from r²SCAN without spin), with D3(BJ) added. From 10 choices of reacting atoms it relaxed 224 poses with the bonds half made, tried to climb from 32 of them to saddles, and drove the bonds from 20 other starts, and found 24 paths, repeats included. The choices were of these sorts: at an OH bonded to two Hf, with that group's own hydrogen; at an O atom bonded to three Hf, with the proton of a neighbour, an OH bonded to two Hf. A second learned potential made 163 further searches for saddles. The path that is given began as the second potential's proposal. 5 of the lowest paths were then tried in DFT. The record gives one that runs downhill from the gas if there is one, and otherwise the lowest, preferring those without side reactions. Each saddle has a negative curvature in DFT, and was followed down on both sides. A lower path, or another reaction altogether, may exist.", "zero_point_terms": "They are harmonic, from the vibrations of 20 atoms at and around the reacting bonds, with all the others held. Each is for r²SCAN+rVV10's own states, and needn't suit a method whose value is between others. DFT's are from central differences of 0.03 Å, which soften the turning of an X–H, so that a free H₂'s or HF's reads up to about 200i cm⁻¹. "}, "known_errors": ["This sort of step missed our check against measurements. Against 4 measured apparent activation energies, of silanes with silica's OH and of water with Al–CH₃, with zero-point terms added, r²SCAN+rVV10 was off by 0.27 eV on average (31% of their mean size), and too low in 2. On the same structures the error was 0.26 eV (30%) in HSE06-D3(BJ), 0.28 eV (33%) in rev-vdW-DF2, 0.48 eV (56%) in RPBE. Of 5 differences over 0.3 eV between those cases, r²SCAN+rVV10 had the right sign in 3, and was off by 0.45 eV (55%) on average. One reference was measured in supercritical CO₂, and one is our slope through two measured rates. No barrier of a metal precursor, or on a nitride, was checked. As a rough test of energies, one molecule's ligand exchanges in r²SCAN+rVV10 released this share of a whole cycle's measured heat, which includes the film's condensation: 72% for Al₂O₃. These checks, and any counts of repeated searches, are from calculations in our DFT code, another code. On our DFT code's structures for 81 cases, VASP's barriers and energies differed from that code's by a mean 0.016 eV in r²SCAN+rVV10 (1.4% of their mean size), by 0.009 eV or less in HSE06-D3(BJ) and RPBE (under 1%), and by 0.031 eV in rev-vdW-DF2 (3%). In the 38 quickest of 64 cases that were repeated whole, r²SCAN+rVV10's values differed by a median 0.013 eV (1%). But three of those searches ended with another path or site, and had values up to fourfold, or 1.5 eV, apart.", "In 97 random steps of this kind, searched with one potential, a second search with twice the tries found a path more than 0.1 eV lower, or one with no barrier, in 16, where barriers averaged 0.9 eV. Three slower ones hadn't ended, and neither search can find a mechanism that wasn't among its routes.", "In our DFT code, a finer k-mesh moved barriers and reaction energies by under 0.01 eV on average (under 1%), and by 0.17 eV at most.", "Energies are electronic ones, extrapolated to no smearing, with no zero-point, thermal or entropy terms and no spin–orbit coupling. They hold for this slab and coverage, and the slab's size wasn't varied for this case."], "doubts": ["Some of these results are doubtful; see the notes after them."], "reacting_bonds": {"site_and_mechanism": "at an O atom bonded to three Hf, with the proton of a neighbour, an OH bonded to two Hf", "bonds_to_form": ["H118–N129", "Si126–O109"], "bonds_to_break": ["O116–H118"], "bonds_free_to_break_or_stay": ["Hf107–N129", "Si126–N129"]}, "outcome": "One saddle was found on the path.", "values": [{"quantity": "barrier", "definition": "The energy of the saddle less that of the surface before the step. The path itself starts 0.50 eV above the latter, and no barrier between those two was calculated.", "eV": {"r²SCAN+rVV10": 0.96, "HSE06-D3(BJ)": 0.96, "rev-vdW-DF2": 0.93, "RPBE": 1.14}, "agreement": "The slab's 3 methods with dispersion span 0.03 eV, or 3% of r²SCAN+rVV10's value.", "zero_point_term_to_add_eV": {"r²SCAN+rVV10": -0.12}}, {"quantity": "reverse barrier", "definition": "The energy of the saddle less that of the path's end.", "eV": {"r²SCAN+rVV10": 0.14, "HSE06-D3(BJ)": 0.15, "rev-vdW-DF2": 0.15, "RPBE": 0.22}, "agreement": "The slab's 3 methods with dispersion span 0.01 eV, or 7% of r²SCAN+rVV10's value.", "zero_point_term_to_add_eV": {"r²SCAN+rVV10": -0.15}}, {"quantity": "reaction energy", "definition": "The energy of the products apart less that of the surface before the step. It's negative where the step releases energy. The surface after was relaxed from this path's end, and may not be in its lowest form.", "eV": {"r²SCAN+rVV10": 0.65, "HSE06-D3(BJ)": 0.64, "rev-vdW-DF2": 0.63, "RPBE": -0.02}, "agreement": "The slab's 3 methods with dispersion agree on the sign, and span 0.02 eV, or 3% of r²SCAN+rVV10's value.", "zero_point_term_to_add_eV": {"r²SCAN+rVV10": -0.07}}, {"quantity": "reaction energy to the lowest product found", "definition": "The same equation's energy, to the lowest product of a separate search over sites and conformers, which a learned potential proposed and DFT relaxed. No path to that product was calculated. This case's series take this value. Its route or site, before it relaxed: at an OH bonded to two Hf, with that group's own hydrogen. In it Hf107 is bonded to O83, O96, O116, O85, O109 and O114; O115 is bonded to Si126, Hf92 and Hf108; Si126 is bonded to H127, O120, O115 and N138.", "eV": {"r²SCAN+rVV10": 0.1, "HSE06-D3(BJ)": 0.11, "rev-vdW-DF2": 0.07, "RPBE": -0.54}, "agreement": "The slab's 3 methods with dispersion agree on the sign, and span 0.04 eV. RPBE, without dispersion, has the opposite sign to r²SCAN+rVV10."}, {"quantity": "reaction energy before anything leaves", "definition": "The energy of the path's end less that of the surface before the step.", "eV": {"r²SCAN+rVV10": 0.81, "HSE06-D3(BJ)": 0.81, "rev-vdW-DF2": 0.78, "RPBE": 0.92}, "agreement": "The slab's 3 methods with dispersion agree on the sign, and span 0.03 eV, or 4% of r²SCAN+rVV10's value. RPBE, without dispersion, has the same sign as r²SCAN+rVV10.", "zero_point_term_to_add_eV": {"r²SCAN+rVV10": 0.03}}, {"quantity": "desorption energy of what leaves", "definition": "The energy of the products apart less that of the path's end. It includes the surface's relaxation afterwards, and no barrier to it was searched for.", "eV": {"r²SCAN+rVV10": -0.16, "HSE06-D3(BJ)": -0.18, "rev-vdW-DF2": -0.15, "RPBE": -0.94}, "agreement": "The slab's 3 methods with dispersion agree on the sign, and span 0.03 eV, or 19% of r²SCAN+rVV10's value. RPBE, without dispersion, has the same sign as r²SCAN+rVV10.", "zero_point_term_to_add_eV": {"r²SCAN+rVV10": -0.1}}], "rate_constants": {"about": "log₁₀ of rates in s⁻¹ over one saddle at one site, by harmonic transition-state theory. Each takes its method's energies, and r²SCAN+rVV10's quantum vibrations of the atoms that the zero-point terms cover, with those under 50 cm⁻¹ raised to that. The spread is that of the methods with dispersion. It isn't the whole error, since tunnelling, other paths, anharmonic motion and the other atoms' entropy are left out. None is given where a barrier is too low for the theory, or from a molecule that the method binds by under 3kT. They haven't been checked against measurements, and aren't rates of growth or etching.", "tables": [{"of": "From the surface before the step over the saddle.", "rates": [{"celsius": 100, "log10_per_second": {"r²SCAN+rVV10": 2.1, "HSE06-D3(BJ)": 2.0, "rev-vdW-DF2": 2.5, "RPBE": -0.4}, "spread_in_decades": 0.5}, {"celsius": 200, "log10_per_second": {"r²SCAN+rVV10": 4.5, "HSE06-D3(BJ)": 4.5, "rev-vdW-DF2": 4.8, "RPBE": 2.6}, "spread_in_decades": 0.3}, {"celsius": 300, "log10_per_second": {"r²SCAN+rVV10": 6.1, "HSE06-D3(BJ)": 6.1, "rev-vdW-DF2": 6.4, "RPBE": 4.5}, "spread_in_decades": 0.3}, {"celsius": 400, "log10_per_second": {"r²SCAN+rVV10": 7.3, "HSE06-D3(BJ)": 7.3, "rev-vdW-DF2": 7.5, "RPBE": 5.9}, "spread_in_decades": 0.2}]}]}, "notes": ["Where two minima follow each other on the path, the saddle between them wasn't located. They can differ in conformation or in bonding.", "HSE06-D3(BJ)'s exact exchange is on VASP's coarser grid (PRECFOCK = Fast). "], "states": {"about": "All of these are r²SCAN+rVV10's, unless a key names another method. An atom's number is its place in the cell, and a bonded neighbour is any atom within about 1.3 times the sum of the covalent radii, which at a saddle can be a mere contact. Energies count from the surface before the step, with any arriving gas far away. An imaginary wavenumber is from DFT's curvature along a direction that the optimiser's model gave, so its size is roughly a lower limit. Stiff vibrations are the harmonic ones above 1300 cm⁻¹, of the atoms around the reacting bonds alone. A slab's gap and edges are those of the whole thin slab at its k-points, surface states and underside included, so they aren't the material's own. Where a molecule has no bound empty level, its LUMO is a state of its box. The dipole is the whole cell's, and is positive where its positive end is on top. Bader's charges are from VASP's smooth valence density, in basins that critic2 found, and in tests lay up to 0.23 e from those of our DFT code (about 6% of Si's, and 10% of H's). ", "in_order": [{"state": "the surface before the step", "is": "a minimum", "energy_eV": 0.0, "lengths_Å": {"H118–N129": 3.35, "Si126–O109": 2.63, "O116–H118": 1.0, "Hf107–N129": 2.51, "Si126–N129": 1.82}, "bonded_neighbours_Å": {"Hf107": "O96 2.07, O83 2.09, O116 2.15, O85 2.16, O109 2.16, O114 2.21, N129 2.51", "O109": "Hf100 2.09, Hf107 2.16, Hf97 2.17", "O116": "H118 1.00, Hf91 2.12, Hf107 2.15", "H118": "O116 1.00", "Si126": "H127 1.49, O120 1.61, N138 1.71, N129 1.82", "N129": "C128 1.49, C130 1.49, Si126 1.82, Hf107 2.51"}, "bader_charges_e": {"Hf107": 2.66, "O109": -1.33, "O116": -1.34, "H118": 0.68, "Si126": 3.0, "N129": -1.48}, "gap_eV": {"r²SCAN+rVV10": 3.57, "HSE06-D3(BJ)": 4.57}, "band_edges_from_the_vacuum_eV": {"r²SCAN+rVV10": {"highest_filled": -5.19, "lowest_empty": -1.62}, "HSE06-D3(BJ)": {"highest_filled": -5.86, "lowest_empty": -1.28}}, "dipole_e_Å": 0.41}, {"state": "the path's start", "is": "a minimum", "energy_eV": 0.5, "lengths_Å": {"H118–N129": 3.21, "Si126–O109": 2.85, "O116–H118": 0.97, "Hf107–N129": 4.21, "Si126–N129": 1.71}, "other_bonds_since_the_reactants": "Hf106–O121 formed"}, {"state": "intermediate 1", "is": "a minimum", "energy_eV": 0.78, "lengths_Å": {"H118–N129": 2.13, "Si126–O109": 1.87, "O116–H118": 0.97, "Hf107–N129": 3.47, "Si126–N129": 1.74}, "other_bonds_since_the_reactants": "Hf100–H127 and Hf106–O121 formed"}, {"state": "the saddle", "is": "a saddle", "energy_eV": 0.96, "lengths_Å": {"H118–N129": 1.32, "Si126–O109": 1.83, "O116–H118": 1.21, "Hf107–N129": 3.32, "Si126–N129": 1.83}, "angles_deg": {"O116–H118–N129": 166, "Hf107–N129–H118": 45, "Si126–N129–H118": 105, "N129–Si126–O109": 97}, "imaginary_wavenumber_per_cm": 818, "bonded_neighbours_Å": {"Hf107": "O83 1.96, O96 2.06, O116 2.07, O85 2.16, O114 2.19, O109 2.30", "O109": "Si126 1.83, Hf100 2.19, Hf97 2.28, Hf107 2.30", "O116": "H118 1.21, Hf107 2.07, Hf91 2.10", "H118": "O116 1.21, N129 1.32", "Si126": "H127 1.58, O120 1.67, O109 1.83, N138 1.77, N129 1.83", "N129": "H118 1.32, C128 1.47, C130 1.47, Si126 1.83"}, "bader_charges_e": {"Hf107": 2.62, "O109": -1.47, "O116": -1.28, "H118": 0.57, "Si126": 3.06, "N129": -1.45}, "gap_eV": {"r²SCAN+rVV10": 3.6, "HSE06-D3(BJ)": 4.58}, "dipole_e_Å": 0.5, "other_bonds_since_the_reactants": "Hf100–H127 and Hf106–O121 formed"}, {"state": "the path's end", "is": "a minimum", "energy_eV": 0.81, "lengths_Å": {"H118–N129": 1.06, "Si126–O109": 1.81, "O116–H118": 1.69, "Hf107–N129": 3.41, "Si126–N129": 1.89}, "bonded_neighbours_Å": {"Hf107": "O83 1.96, O116 2.01, O96 2.06, O85 2.19, O114 2.22, O109 2.34", "O109": "Si126 1.81, Hf100 2.22, Hf97 2.28, Hf107 2.34", "O116": "Hf107 2.01, Hf91 2.04", "H118": "N129 1.06", "Si126": "H127 1.57, O120 1.65, O109 1.81, N138 1.76, N129 1.89", "N129": "H118 1.06, C128 1.48, C130 1.48, Si126 1.89"}, "bader_charges_e": {"Hf107": 2.6, "O109": -1.49, "O116": -1.26, "H118": 0.54, "Si126": 3.05, "N129": -1.41}, "gap_eV": {"r²SCAN+rVV10": 3.87, "HSE06-D3(BJ)": 4.83}, "dipole_e_Å": 0.77, "other_bonds_since_the_reactants": "Hf100–H127 and Hf106–O121 formed"}, {"state": "the surface after the step", "is": "a minimum", "lengths_Å": {"Si126–O109": 1.65}, "stiff_vibrations_per_cm": [2232], "bonded_neighbours_Å": {"Hf107": "O116 1.98, O83 2.05, O96 2.05, O114 2.22, O85 2.27, O109 2.44, N138 2.53", "O109": "Si126 1.65, Hf100 2.18, Hf107 2.44, Hf97 2.50", "O116": "Hf91 1.96, Hf107 1.98", "Si126": "H127 1.48, O120 1.61, O109 1.65, N138 1.77, Hf97 2.93"}, "bader_charges_e": {"Hf107": 2.61, "O109": -1.54, "O116": -1.21, "Si126": 3.01}, "gap_eV": {"r²SCAN+rVV10": 4.77, "HSE06-D3(BJ)": 5.86}, "band_edges_from_the_vacuum_eV": {"r²SCAN+rVV10": {"highest_filled": -6.42, "lowest_empty": -1.64}, "HSE06-D3(BJ)": {"highest_filled": -7.12, "lowest_empty": -1.26}}, "dipole_e_Å": 0.39, "other_bonds_since_the_reactants": "Hf106–O121 and Hf107–N138 formed"}, {"state": "the leaving gas", "is": "a molecule of C₂H₇N", "lengths_Å": {"H118–N129": 1.01}, "bonded_neighbours_Å": {"H118": "N129 1.01", "N129": "H118 1.01, C130 1.45, C128 1.45"}, "bader_charges_e": {"H118": 0.39, "N129": -1.14}, "homo_lumo_gap_eV": {"r²SCAN+rVV10": 5.13, "HSE06-D3(BJ)": 5.61}}]}, "structures": {"about": "Positions in Å of the reacting groups and the atoms that hold them, with the vacuum along +z. The slab is periodic in its plane, so two bonded atoms may be printed a cell apart. The minima and saddles are r²SCAN+rVV10's.", "the path's start": "O83 0.48 10.09 13.55; O85 -2.39 10.94 13.90; Hf91 2.16 9.04 14.49; O96 0.81 12.48 15.16; Hf97 -3.58 9.34 14.77; Hf100 -1.11 6.90 14.82; Hf107 -0.57 10.88 15.03; O109 -1.47 8.99 15.25; O114 -1.67 12.72 15.54; O116 1.01 9.94 16.14; H118 0.68 9.17 16.64; O120 -3.61 9.10 16.77; Si126 -2.67 8.22 17.72; H127 -1.68 7.25 17.12; C128 -0.70 8.71 19.56; N129 -1.75 9.25 18.72; C130 -1.76 10.69 18.63; H131 -0.69 7.62 19.52; H132 -0.84 9.00 20.62; H133 0.29 9.07 19.25; H134 -0.79 11.08 18.25; H135 -1.92 11.15 19.61; H136 -2.55 11.03 17.97; N138 -3.74 7.04 18.44", "the saddle": "O83 0.44 10.10 13.55; O85 -2.35 10.92 13.92; Hf91 2.10 9.08 14.57; O96 0.81 12.54 15.14; Hf97 -3.60 9.40 14.78; Hf100 -1.07 6.82 14.81; Hf107 -0.51 10.95 15.04; O109 -1.47 8.89 15.38; O114 -1.66 12.76 15.54; O116 0.96 9.95 16.10; H118 0.28 9.54 17.02; O120 -3.24 9.58 16.76; Si126 -2.01 8.50 17.09; H127 -1.12 7.22 16.87; C128 -0.01 8.57 19.02; N129 -0.64 9.36 17.95; C130 -0.95 10.72 18.42; H131 0.25 7.58 18.64; H132 -0.68 8.46 19.88; H133 0.90 9.08 19.35; H134 -0.03 11.23 18.72; H135 -1.65 10.70 19.26; H136 -1.44 11.31 17.63; N138 -2.98 7.47 18.15", "the path's end": "O83 0.42 10.08 13.55; O85 -2.35 10.91 13.94; Hf91 2.08 9.11 14.60; O96 0.81 12.56 15.13; Hf97 -3.62 9.40 14.77; Hf100 -1.07 6.82 14.80; Hf107 -0.47 10.95 15.06; O109 -1.51 8.89 15.47; O114 -1.66 12.75 15.56; O116 0.97 9.98 16.08; H118 0.00 9.50 17.37; O120 -3.37 9.46 16.79; Si126 -2.11 8.43 17.11; H127 -1.15 7.21 16.92; C128 -0.26 8.61 19.22; N129 -0.79 9.38 18.08; C130 -1.21 10.74 18.49; H131 0.09 7.64 18.87; H132 -1.04 8.47 19.97; H133 0.58 9.15 19.66; H134 -0.36 11.27 18.93; H135 -2.02 10.66 19.22; H136 -1.60 11.30 17.64; N138 -3.01 7.40 18.22"}, "notes_on_the_results": {"doubts": ["The path's start lies 0.50 eV above the surface before the step. No path up to it was converged, so a higher saddle may lie there.", "The products apart lie below the path's end, so the surface or the molecule has rearranged, and the desorption energy is no plain binding energy.", "By the path's start, Hf106–O121 formed too. The equation doesn't show that, and the energies include it.", "At the path's end what is to leave is still bonded to an overfull atom (Si126–N129). No sound way on from there was found, so a higher saddle may follow."]}, "run_times": ["search for the lowest product with the learned potential PET-MAD and D3(BJ), 2 runs (145 to 155 atoms): 510 to 913 s each on 16 vCPUs (AMD EPYC, Intel Xeon).", "first guesses at the step's saddles with the learned potential PET-MAD and D3(BJ), 2 runs (145 to 155 atoms): 612 to 647 s each on 16 vCPUs (AMD EPYC, Intel Xeon).", "relaxations with a learned potential, and not DFT, 2 runs (135 to 145 atoms): 20 to 63 s each on one shared H100.", "checks of the proposed structures with the learned potential PET-MAD and D3(BJ), 3 runs (145 to 155 atoms): 88 to 294 s each on 8 vCPUs (AMD EPYC, Intel Xeon).", "r²SCAN+rVV10 relaxation in VASP, with the learned potential PET-MAD choosing the steps (126 atoms): 1,140 s on 16 vCPUs (Intel Xeon).", "r²SCAN+rVV10 single point in VASP, after a rough start in RPBE, 14 runs (126 to 145 atoms): 293 to 727 s each on 32 vCPUs (AMD EPYC, Intel Xeon).", "r²SCAN+rVV10 relaxation of a molecule in VASP, with the learned potential PET-MAD choosing the steps, 3 runs (10 to 29 atoms): 109 to 1,168 s each on 8 vCPUs (AMD EPYC).", "r²SCAN+rVV10 single point of a molecule in VASP, after a rough start in RPBE, 3 runs (10 to 29 atoms): 115 to 243 s each on 8 vCPUs (AMD EPYC, Intel Xeon).", "r²SCAN+rVV10 relaxation in VASP, with the learned potential PET-MAD choosing the steps, 9 runs (135 to 145 atoms): 605 to 2,303 s each on 32 vCPUs (AMD EPYC, Intel Xeon).", "relaxations with the learned potential PET-MAD and D3(BJ), 2 runs (135 to 145 atoms): 64 to 198 s each on 16 vCPUs (AMD EPYC, Intel Xeon).", "search for the step's paths with the learned potential PET-MAD and D3(BJ) (145 atoms): 8,124 s on 16 vCPUs (AMD EPYC).", "searches for saddles and their ends with a learned potential, and not DFT, 3 runs (145 atoms): 14 to 554 s each on one shared H100.", "turning groups about their bonds, with no energies: 3 s on 4 vCPUs (Intel Xeon).", "r²SCAN+rVV10 search for saddles and their ends in VASP, with the learned potential PET-MAD choosing the steps, 2 runs (145 atoms): 7,244 to 14,194 s each on 32 vCPUs (AMD EPYC, Intel Xeon).", "rev-vdW-DF2 single point in VASP, after a rough start in RPBE, 5 runs (135 to 145 atoms): 509 to 1,470 s each on 16 vCPUs (AMD EPYC, Intel Xeon).", "RPBE single point in VASP, after a rough start in RPBE, 5 runs (135 to 145 atoms): 247 to 829 s each on 16 vCPUs (AMD EPYC).", "HSE06-D3(BJ) single point in VASP, after a rough start in RPBE, 5 runs (135 to 145 atoms): 1,401 to 3,192 s each on 32 vCPUs (AMD EPYC, Intel Xeon).", "rev-vdW-DF2 single point of a molecule in VASP, after a rough start in RPBE (10 atoms): 49 s on 8 vCPUs (AMD EPYC).", "RPBE single point of a molecule in VASP, after a rough start in RPBE (10 atoms): 40 s on 8 vCPUs (AMD EPYC).", "HSE06-D3(BJ) single point of a molecule in VASP, after a rough start in RPBE (10 atoms): 54 s on 8 vCPUs (Intel Xeon).", "r²SCAN+rVV10 force constants by finite differences in VASP, 4 runs (135 to 145 atoms): 8,900 to 20,158 s each on 32 vCPUs (AMD EPYC, Intel Xeon).", "r²SCAN+rVV10 force constants by finite differences in VASP (10 atoms): 2,364 s on 8 vCPUs (AMD EPYC)."]}